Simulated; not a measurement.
{"formula": "NaNO2", "space_group": "Imm2", "property": "the elastic constants, and the bulk, shear and Young's moduli", "method": {"name": "small strains, starting from the crystal as relaxed in PBE+D3", "program": "our DFT code", "run_in": "PBE+D3", "as_run": ["Our DFT code strained the relaxed crystal, in PBE+D3."], "by_quantity": ["bulk modulus: PBE+D3, Hill's mean"], "in_general": "The cell is strained slightly along each independent direction, its atoms are relaxed, and the elastic constants are read from the stresses, in the ground state's own method and magnetic order. The moduli are Hill's means for a dense polycrystal at 0 K. They say how a perfect crystal gives at first, and nothing of when it yields or breaks. Our DFT code, VASP or ABINIT gives the forces and stresses, and our own scripts fit the constants to them. Outside our DFT code they also relax the atoms, and they correct VASP's stress for its cutoff."}, "notes": ["Our DFT code strained the relaxed crystal, in PBE+D3."], "caution": "Some of these results are doubtful; see the notes after them.", "values": {"bulk_modulus_in_GPa": 28, "shear_modulus_in_GPa": 12, "Young's_modulus_in_GPa": 31}, "structure": {"cell": {"a": 3.537, "b": 5.437, "c": 5.546}, "sites": [["Na", "2a", 0, 0, 0], ["N", "2a", 0, 0, 0.4623], ["O", "4d", 0, 0.1955, 0.5861]], "relaxed_in": "PBE+D3", "starting_structure": "a measured one from the Crystallography Open Database"}, "notes_on_the_results": {"notes": ["Elastic constants in GPa (atoms relaxed under strains of about 1%, x along a and y in the plane of a and b): C₁₁ = 33.8, C₁₂ = 21.9, C₁₃ = 11.5, C₂₂ = 70.8, C₂₃ = 14.9, C₃₃ = 66.8, C₄₄ = 13.3, C₅₅ = 5.1, C₆₆ = 9.6.", "A polycrystal, by Hill's mean: bulk modulus 28.1 GPa, shear modulus 11.9 GPa, Young's modulus 31.4 GPa, Poisson's ratio 0.31. The crystal is so anisotropic that the mean is only a rough guide, since Reuss's and Voigt's bounds put the shear modulus between 10.1 and 13.8 GPa."]}, "run_times": {"this_calculation": ["Our DFT code, PBE+D3 relaxation in a fixed cell for the elastic constants, 7 runs (4 atoms, 320 k-points): from 2 s (2 steps) to 7 s (5 steps) on 4 vCPUs (AMD EPYC), summing to 39 s."]}}